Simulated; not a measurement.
{"formula": "Sr2RhN2", "space_group": "I4/mmm", "property": "Bader charges", "method": {"name": "r²SCAN, with Bader's analysis of the density", "program": "our DFT code", "known_error": "In our tests on over 100 crystals, our DFT code's and VASP's mean charges of an element differed by 0.01 e in the median, and by about 0.3 e at most, in perchlorates, where our DFT code's match a calculation with all the electrons."}, "notes": ["A Bader charge is not an oxidation state: in a salt it's usually smaller, and in an alloy it also counts how the atoms share the space.", "Our own script averages the atoms' charges, and gives any maximum of the density on a bond between two like atoms of a non-metal or metalloid to those atoms.", "Electrons between the atoms, as in an electride, count as an atom's unless the density has a maximum there.", "The remaining notes are on the crystal's structure and ground state.", "r²SCAN can give a metal moments that are too large, or that the real one lacks, and can choose the wrong order."], "caution": "The crystal's structure or ground state is in some doubt; see the notes after the results.", "values": {"mean_charges_e": {"Sr": 1.46, "Rh": 0.0, "N": -1.46}, "mean_basin_volumes_Å3": {"Sr": 18.0, "Rh": 24.1, "N": 17.4}}, "structure": {"cell": {"a": 3.864, "c": 12.699}, "sites": [["Sr", "4e", 0, 0, 0.3541], ["Rh", "2a", 0, 0, 0], ["N", "4e", 0, 0, 0.1459]], "relaxed_in": "r²SCAN", "starting_structure": "a calculated one, made by putting other elements into a structure from the Materials Project or the Crystallography Open Database and relaxing it with the learned potential PET-OMat"}, "ground_state": {"method": "r²SCAN", "program": "our DFT code", "energy_above_hull_meV_per_atom": 62, "magnetic_order": "ferromagnetic", "kind_of_order_is_decided_in_this_method": false}, "notes_on_the_results": {"notes": ["The remaining notes are on the crystal's structure and ground state.", "The magnetic order is undecided, since the lowest states are too close to rank with confidence.", "The Rh ions lie on a symmetry axis and, by a rough count from the net moment, may have their d level partly filled. Uniform strains that split it led to no clearly lower state, but no run started from a Jahn–Teller distortion that alternates from ion to ion. So r²SCAN could have missed a gap that needs such a distortion, or an order of the orbitals or charges.", "The ground state leaves out spin–orbit coupling, which is strong on Rh, and can change or remove the moments, and with them the order and any gap."]}, "run_times": {"this_property": ["Our DFT code, r²SCAN single point with Bader charges (5 atoms, 1,600 k-points, spin-polarised): 35 s on 4 vCPUs (AMD EPYC)."]}}